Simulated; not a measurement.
{"formula": "La4MgIn2", "space_group": "R-3m", "property": "orbital make-up of the electronic states", "method": {"name": "r²SCAN, with Löwdin's projections of the states", "program": "our DFT code", "known_error": "In our tests on 61 crystals, our DFT code and VASP agreed within 0.05 eV on a centre and 1 point on a share nine times in ten, but another choice of orbitals often changes a share by 10 to 60% of itself, and typically moves a centre by 0.1 eV, or by 0.3 for an early metal's d and 0.7 for a metal's p."}, "notes": ["Our DFT code projects the states on free atoms' orbitals, made orthogonal by Löwdin's method, and our own script averages over energy, so counts and shares are approximate.", "A shell's centre is the mean energy of the middle 80% of its filled states, over all its element's atoms, and its marks are the means around their 10% and 90% points. Its count includes its share of the bonds, so a formally empty shell has one too.", "Energies are from the Fermi level, and states are counted down to −12 eV, or −17 for La 5d, In 5s and In 5p. A shell may have gaps between its marks, so its centre is a mean and needn't be a level. Weight in a distant band can pull a mark far out, and the centre too.", "Densities of states are of both spins, and are converged to about 5%, except beside narrow peaks and in dips. Those at the Fermi level are averaged over about 0.1 eV, so beside a steep edge they take in its tail.", "The rest of the states lies in shells that aren't named, such as most elements' outer s, or in no orbital, as between the atoms. Most metals' empty p shells aren't projected on, so their neighbours' counts and shares take in part of that weight.", "The d shell of La is wide enough to take in part of the neighbours' states, so its weight in the filled states and at the Fermi level can be too high.", "The f shell of La is empty in the free atom, so its count is mixed in from other states, and its weight in the filled states and at the Fermi level depends much on the projection.", "These states are calculated without spin–orbit coupling, which would split In 5p."], "caution": "The crystal's structure or ground state is in some doubt; see the notes after the results.", "structure": {"cell": {"a": 5.534, "c": 26.524}, "sites": [["La", "6c", 0, 0, 0.132], ["La", "6c", 0, 0, 0.3854], ["Mg", "3a", 0, 0, 0], ["In", "6c", 0, 0, 0.2574]], "relaxed_in": "r²SCAN", "starting_structure": "a calculated one from the Alexandria database"}, "values": {"filled_shells": {"La 5d": {"electrons_per_atom": 2.2, "centre_eV": -1.29, "lower_mark_eV": -4.2, "upper_mark_eV": -0.3}, "La 4f": {"electrons_per_atom": 0.1, "centre_eV": -0.9, "lower_mark_eV": -2.6, "upper_mark_eV": -0.2}, "In 5s": {"electrons_per_atom": 1.2, "centre_eV": -5.39, "lower_mark_eV": -5.9, "upper_mark_eV": -4.5}, "In 5p": {"electrons_per_atom": 2.4, "centre_eV": -1.34, "lower_mark_eV": -2.7, "upper_mark_eV": -0.5}}, "states_at_the_fermi_level_per_eV_per_atom": 0.62, "mean_states_per_eV_per_atom_in_ranges_from_the_fermi_level": {"−1.5 to 0 eV": 1.0, "−0.3 to 0 eV": 0.72, "0 to 0.3 eV": 1.06, "0 to 1.5 eV": 1.34}, "shares_at_the_fermi_level_percent": {"La 5d": 77, "In 5p": 11, "La 4f": 5, "In 5s": 1, "the rest": 7}, "states_at_the_fermi_level_per_eV_per_atom_of_its_element": {"La 5d": 0.83, "La 4f": 0.053, "In 5s": 0.015, "In 5p": 0.24}}, "ground_state": {"method": "r²SCAN", "program": "our DFT code", "energy_above_hull_meV_per_atom": 72, "magnetic_order": "antiferromagnetic", "kind_of_order_is_decided_in_this_method": false}, "notes_on_the_results": {"notes": ["Within 1.5 eV of the Fermi level the density of states, per eV and atom and averaged over about 0.1 eV, is highest (2.99) at the upper end of that range. Within 1.5 eV of the Fermi level it is lowest (0.60) at −0.05 eV.", "The remaining notes are on the crystal's structure and ground state.", "The magnetic order is undecided, since the lowest states are too close to rank with confidence. DFT often gives a metal weak moments that the real one lacks, so this one's may not be real."]}, "run_times": {"this_property": ["Our DFT code, r²SCAN single point with density of states (14 atoms, 8×8×8 k-mesh, 14×14×14 k-mesh for the density of states, spin-polarised): 11 min on 16 vCPUs (Intel Xeon)."]}}